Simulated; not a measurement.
{"formula": "Pt2SbTe2", "space_group": "P6_3/mmc", "property": "plasma frequency and Fermi velocity", "method": {"name": "r²SCAN+rVV10", "program": "The DFT code and BoltzTraP2 26.3.1", "known_error": "In our tests on 28 metals, its plasma frequencies missed the measured ones by 13% in the median and were mostly too high, most of all in the magnets Fe and FeSn, at 1.7 and 2.6 times the measured."}, "notes": ["BoltzTraP2 interpolated the bands from 208 irreducible k-points. The sums over the Fermi surface are at 300 K, without spin–orbit coupling. The plasma frequency is Drude's, unscreened. All electrons are taken to have one mean free path λ, which isn't calculated. Correlations that make electrons heavier are left out."], "structure": {"cell": {"a": 4.091, "c": 16}, "sites": [["Pt", "4e", 0, 0, 0.1608], ["Sb", "2c", "1/3", "2/3", 0.25], ["Te", "4f", "1/3", "2/3", 0.5807]], "relaxed_in": "r²SCAN+rVV10", "starting_structure": "a calculated one from the Alexandria database"}, "values": {"plasma_frequency_eV": 3.76, "rms_fermi_velocity_1e5_m_per_s": 6.01, "resistivity_times_mean_free_path_1e-16_ohm_m2": 22.0, "lowest_plasma_frequency_eV": 3.64, "highest_plasma_frequency_eV": 3.82, "resistivity_times_mean_free_path_along_best_axis_1e-16_ohm_m2": 20.8, "resistivity_times_mean_free_path_along_worst_axis_1e-16_ohm_m2": 24.8}, "ground_state": {"method": "r²SCAN+rVV10", "program": "dft", "energy_above_hull_meV_per_atom": 31, "magnetic_order": "none"}, "notes_on_the_results": {"notes": ["The plasma frequency is 3.82 eV in the ab plane and 3.64 along c, with a root mean square of 3.76. On their own k-mesh, these sums have 0.35 states per eV and atom at the Fermi level.", "The resistivity times λ is 20.8 × 10⁻¹⁶ Ω m² in the ab plane and 24.8 along c, with a harmonic mean of 22.0."]}, "run_times": {"this_property": ["r²SCAN+rVV10 single point with band energies (10 atoms, 300 k-points, bands at 32 k-points): 14 s on 4 vCPUs (AMD EPYC).", "r²SCAN+rVV10 single point with band energies, 4 runs (10 atoms, 300 k-points): from 11 s (bands at 90 k-points) to 25 s (bands at 320 k-points) on 16 vCPUs (AMD EPYC), summing to 76 s.", "BoltzTraP2, band interpolation and Boltzmann transport, 3 runs (10 atoms): from 4 s (9 bands, 90 irreducible k-points) to 7 s (8 bands, 32 irreducible k-points) on 4 vCPUs (AMD EPYC), summing to 16 s.", "Together these used 22 vCPU-minutes."]}}